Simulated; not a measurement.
{"formula": "Sc3Hf3MnSb2", "space_group": "P-62m", "property": "relaxed structure and formation energy", "method": {"name": "r²SCAN", "program": "dft", "known_error": "On magnetic metals in our tests, it missed measured formation enthalpies by 0.08 eV per atom and volumes by 2% on average. Its competing phases and elements may have used any of our builds. Put on one zero, their energies agreed within 0.13 meV per atom in nine of ten, but about one magnetic run in fifty ended in another state."}, "notes": ["A learned potential took the relaxation's first steps, and DFT finished it. No distortion of lower symmetry was looked for, except any that an order of spins or orbitals brings, so the crystal may be unstable against one.", "The values with spin–orbit coupling rest on a further run, with no atom moved and the spins started along c. All the others leave it out.", "The hull is built from a list of measured and predicted phases of these elements, in the same method. Most of those were relaxed by a learned potential and then loosely by DFT, which in a few left the potential's cell as it was.", "In our tests the cohesive energies of 22 transition metals missed by 0.4 eV per atom on average, and a compound carries its elements' errors in proportion.", "The states at the Fermi level are averaged over about 0.1 eV.", "Our list of phases has no other structure of this formula, so none was compared.", "r²SCAN can give a metal moments that are too large, or that the real one lacks, and can choose the wrong order."], "values": {"formation_energy_eV_per_atom": -0.549, "energy_above_hull_meV_per_atom": 50, "cohesive_energy_eV_per_atom": 4.94, "band_gap_eV": 0.0, "states_at_fermi_level_per_eV_per_atom": 0.85, "unenhanced_sommerfeld_coefficient_mJ_per_K2_per_mol_of_atoms": 1.99, "density_g_per_cm3": 8.11, "volume_Å3_per_atom": 22.05, "magnetic_order": "ferromagnetic", "kind_of_order_is_decided_in_this_method": true, "net_moment_μB_per_formula_unit": 2.39, "formation_energy_with_spin_orbit_eV_per_atom": -0.55, "band_gap_with_spin_orbit_eV": 0.0, "states_at_fermi_level_with_spin_orbit_per_eV_per_atom": 0.85, "dimensions_of_bonding": 3, "is_polar": false, "nearest_neighbours_Å": {"Hf–Mn": 2.64, "Hf–Sb": 3.01, "Sc–Mn": 3.02}, "neighbours": {"Sc": "1 Mn at 3.02 Å, 4 Sb at 3.06 Å and 6 Hf (4 at 3.28 and 2 at 3.46 Å)", "Hf": "2 Mn at 2.64 Å (97° apart), 2 Sb at 3.01 Å, 2 Hf at 3.04 Å and 6 Sc (4 at 3.28 and 2 at 3.46 Å)", "Mn": "6 Hf at 2.64 Å and 3 Sc at 3.02 Å", "Sb": "3 Hf at 3.01 Å and 6 Sc at 3.06 Å"}, "shortest_distances_of_other_pairs_Å": {"Sc–Sc": 3.95, "Mn–Mn": 3.95, "Sb–Sb": 3.95}, "lowest_mixture_of_other_formulas": [{"formula": "ScHf2Sb", "space_group": "Cmcm", "share_of_atoms": 0.444, "formation_energy_eV_per_atom": -0.601, "structure_is_from": "Alexandria"}, {"formula": "Sc2Sb", "space_group": "P4/nmm", "share_of_atoms": 0.333, "formation_energy_eV_per_atom": -0.899, "structure_is_from": "the Materials Project"}, {"formula": "HfMn2", "space_group": "P6_3/mmc", "share_of_atoms": 0.167, "formation_energy_eV_per_atom": -0.192, "structure_is_from": "the Materials Project"}, {"formula": "Hf", "share_of_atoms": 0.056}], "energy_above_that_mixture_meV_per_atom": 50}, "structure": {"cell": {"a": 7.618, "c": 3.949}, "sites": [["Sc", "3f", 0.3959, 0, 0], ["Hf", "3g", 0.7693, 0, 0.5], ["Mn", "1a", 0, 0, 0], ["Sb", "2d", "1/3", "2/3", 0.5]], "relaxed_in": "r²SCAN", "before_relaxation": {"source": "a calculated one from the Open Quantum Materials Database", "space_group": "P-62m", "cell": {"a": 7.688, "c": 3.817}, "sites": [["Sc", "3f", 0.3936, 0, 0], ["Hf", "3g", 0.7679, 0, 0.5], ["Mn", "1a", 0, 0, 0], ["Sb", "2d", "1/3", "2/3", 0.5]]}}, "notes_on_the_results": {"notes": ["The formation energy is relative to hcp Sc (ferromagnetic in r²SCAN, unlike the real metal; the moments lower that metal by about 40 meV per Sc atom), hcp Hf, antiferromagnetic δ-Mn (lower in r²SCAN than its usual form) and rhombohedral Sb."]}, "run_times": {"relaxation_and_ground_state": ["The learned potential PET-OMat, first guess at the structure, which DFT may not use (9 atoms): 8 s on 4 vCPUs (AMD EPYC).", "r²SCAN single point, 9 runs (9 atoms): from 15 s (250 k-points, light settings) to 61 s (624 k-points, spin-polarised) on 4 vCPUs (AMD EPYC), summing to 5.2 min.", "r²SCAN single point, 8 runs (spin-polarised): from 20 s (18 atoms, 5×5×5 k-mesh, light settings) to 73 s (18 atoms, 312 k-points) on 16 vCPUs (AMD EPYC), summing to 5.8 min.", "r²SCAN relaxation, 2 runs (spin-polarised): 32 s (9 atoms, 250 k-points, 6 steps) and 88 s (18 atoms, 120 k-points, 5 steps) on 16 vCPUs (AMD EPYC).", "r²SCAN single point with band energies (9 atoms, 624 k-points, bands at 128 k-points, spin-polarised): 37 s on 16 vCPUs (AMD EPYC).", "r²SCAN single point with density of states (9 atoms, 128 k-points, 1,024-point k-mesh for the density of states, spin-polarised): 15 s on 16 vCPUs (AMD EPYC).", "r²SCAN+SOC single point with density of states (9 atoms, 128 k-points, 1,024-point k-mesh for the density of states): 49 s on 16 vCPUs (AMD EPYC).", "Together these used 2.9 vCPU-hours."]}}